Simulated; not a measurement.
{"film": "amorphous In–Ga–Zn oxide (In:Ga:Zn = 2:3:1)", "defect": "one H in an oxygen vacancy", "method": "Plane-wave PAW DFT in VASP 6.6.1, with the potentials In_d, Ga_d_GW, Zn, O and H, at 450 eV, in a periodic amorphous cell of about 72 metal atoms, made self-consistent at the one k-point (¼, ¼, ¼). Each run begins with a rough one in PBEsol, which in a charged cell gives a BRMIX warning, as it starts from neutral atoms. Every run is a single point at a structure that r²SCAN relaxed in our DFT code, in a cell that a learned potential had quenched. A defect's structure is a minimum from a search about one site. It needn't be the lowest there, nor its charge the stable one. The cell has one defect for about 100 O, and a uniform background cancels any charge. Its O are matched to the perfect film's by the least movement, which also names any vacant site, and a distance from the defect is from the nearest of that site and its H. r²SCAN and LAK are meta-GGAs, and HSE06 is a screened hybrid. A shift is a core electron's binding energy, as XPS sees it, less its element's mean in the perfect cell. An initial-state shift has no hole, and is that of the depth of r²SCAN's 1s level, for the metals too. A shift with the hole comes from the cost in total energy of taking an electron from one atom's O 1s, In 3d, Ga 2p or Zn 2p shell and out of the cell, while the valence electrons relax, without spin, and the atoms and the other core electrons are held. That cost less the 1s level's depth is set against its mean over eight O, or two atoms of that metal, drawn at random from the perfect cell, and the difference is added to the initial-state shift. A defect's cell is aligned with the perfect one on the levels of the half of the atoms that lie furthest from the defect. The atoms described are any hydroxyl's O, the nearest metal to any H on metal and, where electrons are trapped, the nearby metal or pair of metals whose spheres gain most s electrons in r²SCAN. Beside an H, those must also match the metals that hold the electrons in our DFT code. If that leaves no O or no metal, the most changed one is added, which is that within 4 Å whose 1s level the defect moves most, up or down. In, Ga and Zn count as bonded to O within 2.65, 2.35 and 2.5 Å, and to H within 2.45, 2.2 and 2.25, and H to O within 1.3.", "film's_making": "The film is modelled by 8 cubic, periodic and stoichiometric cells of 174 atoms, with no surface and no hydrogen of their own. A learned potential cooled each from a melt, at 10 K/ps from 1,900 to 700 K, at no pressure. r²SCAN relaxed the cells to zero pressure, though a cube keeps a shear stress of about 1 GPa, and aged them: it put a vacancy (neutral, and +2) or a proton at each O, or a hydride beside each metal atom, relaxed, undid that and relaxed again, and kept any form that was over 0.04 eV lower with no O–O or metal–metal bond. A wider search can still find lower ones. A sputtered or ALD film isn't made so, and its structure may differ.", "known_errors": "An initial-state shift can have the wrong sign beside a defect: in our first 450 or so defects, r²SCAN's hole added 0.4 to 1.0 eV at a hydroxyl, and took 0.3 to 1.0 eV from a metal with trapped electrons, 0.2 ± 0.1 from a hydride's metal and 0.1 ± 0.2 from an O beside a vacancy. Beside a charged defect that was alone, with no free carriers, the shifts would be roughly 0.2 eV higher for each positive charge and lower for each negative one, which can be 100% of them, and that isn't added. The few drawn atoms leave the zero of the shifts with a hole unsure by about 0.04 eV, or 8% of a shift of 0.5 eV. In five defects' cells, a cutoff of 600 eV or four k-points moved r²SCAN's shifts by at most 0.01 eV, or 2% of their mean size. Between gases, such shifts were within about 5% of those of PySCF with all electrons, though each metal had only two or three gases. No larger cell was tried, and no second code has repeated a film.", "lab_check": "Against hydroxyls' measured O 1s shifts in eight crystalline hydroxides and oxyhydroxides, r²SCAN's were 14% (0.16 eV) off on average, mostly too small, which passes our bar of 25%. LAK's and HSE06's were 12% off. In amorphous InGaZnO₄, ZnGa₂O₄ and ZnAl₂O₄, seven separations of O 1s from a metal's line, less the same in that metal's own oxide, were 92% (0.23 eV) off in r²SCAN, which misses that bar, though the sources themselves scatter by 0.1 to 0.3 eV. The shifts of metal–metal bonds in GaSe and InSe had the right sign and were 33% too small, but are too few for a test. No shift at a vacancy or a hydride was checked.", "series": "XPS shifts: single H atoms in oxygen vacancies in amorphous In–Ga–Zn oxide (In:Ga:Zn = 2:3:1)", "cell": {"name": "cell 3, site 127", "atoms_with_no_defect": "In24 Ga36 Zn12 O102", "side_Å": 12.95, "film's_density_g/cm³": 5.81}, "charge": "+1", "hydrogen_is": "H on metal", "metals_about_the_vacant_site_in_the_perfect_film": "InGa2Zn", "atoms_within_4_Å_of_the_defect_or_described_below,_by_their_numbers_in_this_cell,_xyz_in_Å": "the vacant site: -0.48 -0.34 -0.17; H 173: 0.00 0.00 0.00; Ga 37: -0.46 1.35 0.85; Zn 67: -1.24 -1.37 1.54; O 158: -2.52 -1.05 0.09; In 4: 0.99 -1.55 -1.50; Ga 44: -2.25 -0.77 -1.69; O 87: -0.66 -1.06 -2.61; O 126: -0.85 0.36 2.39; O 75: 1.17 2.29 0.20; O 92: -2.06 1.82 -0.20; O 153: 2.09 0.22 -1.86; O 86: -0.25 -3.11 -0.66; Ga 29: 1.51 1.98 -1.64; O 166: -0.07 1.87 -2.55; O 74: 0.28 -2.45 2.07; O 103: 2.27 -2.40 -0.04; O 171: -2.67 0.78 -2.62; Ga 50: -1.73 2.42 -2.00; O 94: -0.89 3.04 1.75; Ga 24: 0.88 -3.63 0.74; O 72: 2.61 -0.67 2.62; Zn 62: 3.59 -1.27 1.00; O 143: -3.30 -2.19 -2.21; Ga 40: 1.30 -1.67 3.38", "about_this_form": ["The film doesn't go back once this defect is undone, so its changes include a lasting rearrangement."], "atoms": [{"line": "O 1s of atom 158", "is": "the most changed O within 4 Å", "neighbours_(and_how_many_O_each_metal_has)": "Ga at 1.83 Å (4 O), Zn at 1.96 Å (4 O), In at 2.13 Å (6 O)", "from_the_defect_Å": 2.18, "in_the_perfect_film": "Ga at 1.88 Å (5 O), Ga at 1.88 Å (4 O), In at 2.21 Å (6 O)", "moved_from_there_Å": 1.28, "initial-state_shift_in_r²SCAN_eV": -0.22, "of_which_the_change_from_the_perfect_film_eV": 0.32, "shift_with_the_hole_eV": {"r²SCAN": -0.3, "LAK": -0.28, "HSE06": -0.31}}, {"line": "Ga 2p of atom 37", "is": "the nearest metal to an H on metal", "neighbours": "O at 1.88, 1.96, 1.97 and 1.98 Å; H at 1.66 Å; nearest metal Zn at 2.91 Å", "from_the_defect_Å": 1.66, "in_the_perfect_film": "O at 1.85, 1.91, 1.92, 1.96 and 2.02 Å; nearest metal Zn at 2.90 Å", "moved_from_there_Å": 0.07, "initial-state_shift_in_r²SCAN_eV": 0.23, "of_which_the_change_from_the_perfect_film_eV": -0.01, "shift_with_the_hole_eV": {"r²SCAN": 0.11, "LAK": 0.14, "HSE06": 0.12}}], "other_atoms_within_4_Å": {"columns": "the atom (and its neighbours), its distance from the defect in Å, its initial-state shift in r²SCAN, and the change in that from the perfect film, in eV", "rows": ["Zn 67 (4 O) 2.13 -0.30 -0.32", "In 4 (5 O and 1 H, was 6 O) 2.33 -0.01 0.23", "Ga 44 (4 O) 2.38 -0.21 -0.12", "O 87 (In2Ga) 2.55 -0.11 -0.08", "O 126 (Ga2Zn) 2.56 0.01 -0.09", "O 75 (Ga3) 2.57 0.56 -0.26", "O 92 (Ga4) 2.67 0.38 0.22", "O 153 (InGa2) 2.81 0.20 -0.03", "O 86 (In2Ga) 2.83 -0.27 0.18", "Ga 29 (4 O) 2.98 0.02 -0.13", "O 166 (InGa2) 3.16 -0.19 -0.12", "O 74 (Ga2Zn) 3.17 -0.12 -0.03", "O 103 (InGaZn2) 3.31 0.11 0.25", "O 171 (Ga3, was InGa3) 3.48 0.09 -0.21", "Ga 50 (5 O) 3.54 0.08 -0.13", "O 94 (Ga3) 3.62 0.19 0.20", "Ga 24 (5 O) 3.68 -0.14 0.17", "O 72 (InGaZn) 3.76 -0.47 0.07", "Zn 62 (5 O) 3.94 -0.41 0.12", "O 143 (InGa2, was In2Ga) 3.95 -0.28 0.23", "Ga 40 (4 O) 3.99 -0.49 0.09"]}, "initial-state_shifts_in_r²SCAN_of_the_cell's_101_O": {"mean_change_from_the_perfect_film_of_the_14_within_4_Å_eV": 0.05, "greatest_eV": {"here": 0.88, "at_the_same_sites_in_the_perfect_film": 0.82}, "number_over_+0.8_eV": {"here": 2, "at_the_same_sites_in_the_perfect_film": 3}}, "rough_addition_to_the_shifts_beside_the_defect_if_it_were_alone,_with_no_background_or_free_carriers,_as_a_point_charge_in_the_film's_calculated_static_permittivity_eV": 0.2, "mean_seconds_for_one_hole_on_16_vCPUs,_with_the_last_two_starting_from_r²SCAN's_orbitals": {"the start in PBEsol": 312, "r²SCAN": 490, "LAK": 618, "HSE06": 3296}, "run_times": ["r²SCAN ground state, with core levels and field gradients, in VASP, 2 runs (174 atoms): 694 to 784 s each on 16 vCPUs (AMD EPYC).", "single points with a core hole in r²SCAN, then LAK, then HSE06, in VASP, 2 runs (174 atoms): 4,625 to 4,812 s each on 16 vCPUs (AMD EPYC).", "LAK ground state, with core levels and field gradients, in VASP (174 atoms): 903 s on 16 vCPUs (Intel Xeon).", "HSE06 ground state, with core levels and field gradients, in VASP (174 atoms): 2,977 s on 16 vCPUs (AMD EPYC)."]}